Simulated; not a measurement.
{"formula": "ZrH2S", "space_group": "Pmmn", "property": "band gap", "method": {"name": "HSE06, without phonons or spin–orbit coupling", "program": "dft", "known_error": "In our tests HSE06 closed several narrow gaps, of up to 0.3 eV, and an optical one of 0.75 eV. A zero can also be false where the real crystal has a lower symmetry."}, "notes": ["The calculation keeps the crystal's symmetry, so it could miss a gap that needs orbitals or charges to order, or atoms to pair."], "caution": "The crystal's structure or ground state is in some doubt; see the notes after the results.", "structure": {"origin_choice": 2, "cell": {"a": 3.471, "b": 4.855, "c": 5.241}, "sites": [["Zr", "2a", 0.25, 0.25, 0.2074], ["H", "4e", 0.25, 0.5316, 0.8994], ["S", "2b", 0.25, 0.75, 0.4201]], "relaxed_in": "r²SCAN", "starting_structure": "a calculated one from the Alexandria database"}, "values": {"band_gap_eV": 0.0}, "ground_state": {"method": "r²SCAN", "program": "dft", "energy_above_hull_meV_per_atom": 86, "band_gap_eV": 0.0, "magnetic_order": "none"}, "notes_on_the_results": {"notes": ["The valence and conduction bands overlap, by at least 0.15 eV.", "The remaining notes are on the crystal's structure and ground state.", "The crystal lies 86 meV per atom above another structure of this formula, one built by analogy with a form of ZrH₂Se, in space group R3m."]}, "run_times": {"this_property": ["HSE06 single point with band energies (8 atoms, 250 k-points, bands at 5 k-points): 12 s on 16 vCPUs (AMD EPYC)."]}}